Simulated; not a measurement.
{"formula": "HgZnTe2", "space_group": "I-42d", "property": "phonon spectrum", "method": {"name": "harmonic phonons by finite displacements in r²SCAN+rVV10", "program": "The DFT code for the forces and phonopy 4.13 for the interpolation, with our own scripts for the force constants and sums", "known_error": "In our tests of r²SCAN on insulators without moments, the highest optical frequency at Γ, without any longitudinal shift, was typically 1.3% from the measured one (91 crystals) and the entropy at 298 K 1.2% (62), with nine in ten within about 6 and 4%, but one soft polar mode was 30% too low."}, "notes": ["The force constants are from frozen waves at 4 distinct wavevectors, on a superlattice that is at least 12 Å across.", "The LO–TO splitting is from Born charges and ε∞ found by perturbation theory with r²SCAN.", "The optical frequencies at Γ are without the shift of the longitudinal modes.", "The sums over the modes are given whether or not the crystal survives to each temperature, and leave out anharmonicity and thermal expansion.", "An instability between the calculated wavevectors could be missed, as could a weak one to a uniform strain.", "The Debye temperature is that of a Debye spectrum with the same mean frequency, and can lie far from the usual one, which rests on the sound waves.", "The dispersion's lines are in the reciprocal axes of the conventional cell, and run from Γ up to the wave that doubles the primitive cell. A point with * is interpolated, which is least sure for the lowest branches, and can make a real mode imaginary. At ζ = 0 the longitudinal modes have their shift for that direction.", "Wavevectors q are in the reciprocal axes of the conventional cell.", "The values leave out spin–orbit coupling.", "The remaining notes are on the crystal's structure and ground state.", "The ground state's two gaps alone don't show whether spin–orbit coupling has inverted the bands.", "Without spin–orbit coupling, a narrow gap in r²SCAN+rVV10 of a compound of Sb, Te, Hg or Tl can be too wide as well as too narrow.", "With spin–orbit coupling a gap in r²SCAN+rVV10 is usually too narrow, unless the bands are inverted, so it needn't be nearer the real one than the gap without."], "values": {"has_imaginary_modes": false, "highest_frequency_cm-1": 196, "optical_frequencies_at_gamma_cm-1": [25, 25, 37, 38, 55, 55, 109, 109, 127, 127, 127, 129, 133, 133, 139, 167, 167, 176, 176, 180, 185], "highest_longitudinal_frequency_at_gamma_cm-1": 196, "frequencies_at_zone_boundary_cm-1": {"q = (0, 0, 1)": [21, 21, 29, 29, 32, 32, 48, 48, 82, 82, 116, 116, 130, 130, 134, 134, 138, 138, 172, 172, 175, 175, 188, 188], "q = (1/2, 1/2, 0)": [22, 22, 26, 26, 34, 34, 52, 52, 92, 92, 111, 111, 128, 128, 130, 130, 143, 143, 172, 172, 174, 174, 184, 184], "q = (1/2, 0, 1/2)": [25, 28, 30, 38, 38, 44, 52, 57, 79, 90, 109, 110, 121, 128, 136, 137, 137, 140, 172, 175, 178, 179, 181, 181]}, "dispersion_cm-1": {"(ζ, 0, 0)": {"ζ = 0": [0, 0, 0, 25, 25, 37, 38, 55, 57, 109, 114, 127, 127, 127, 129, 133, 137, 139, 167, 171, 176, 180, 185, 188], "ζ = 1/4*": [17, 22, 27, 30, 37, 37, 41, 55, 58, 105, 109, 122, 124, 131, 132, 135, 137, 137, 170, 173, 177, 177, 183, 186], "ζ = 1/2*": [23, 29, 31, 32, 41, 47, 50, 57, 75, 96, 102, 115, 121, 127, 135, 137, 137, 140, 173, 175, 177, 179, 181, 182], "ζ = 3/4*": [24, 27, 30, 32, 35, 41, 48, 54, 85, 85, 107, 115, 125, 128, 134, 136, 138, 141, 172, 176, 176, 178, 183, 184], "ζ = 1": [21, 21, 29, 29, 32, 32, 48, 48, 82, 82, 116, 116, 130, 130, 134, 134, 138, 138, 172, 172, 175, 175, 188, 188]}, "(ζ, ζ, 0)": {"ζ = 0": [0, 0, 0, 25, 25, 37, 38, 55, 57, 109, 114, 127, 127, 127, 129, 133, 137, 139, 167, 171, 176, 180, 185, 188], "ζ = 1/8*": [14, 17, 25, 28, 29, 37, 39, 55, 56, 107, 111, 123, 128, 128, 130, 134, 138, 138, 169, 171, 177, 179, 183, 187], "ζ = 1/4*": [23, 25, 27, 28, 37, 43, 46, 55, 62, 102, 107, 118, 126, 127, 133, 137, 138, 138, 171, 172, 175, 180, 182, 185], "ζ = 3/8*": [23, 23, 30, 30, 33, 39, 51, 52, 78, 99, 109, 113, 126, 126, 133, 135, 140, 142, 171, 172, 174, 178, 183, 183], "ζ = 1/2": [22, 22, 26, 26, 34, 34, 52, 52, 92, 92, 111, 111, 128, 128, 130, 130, 143, 143, 172, 172, 174, 174, 184, 184]}, "(0, 0, ζ)": {"ζ = 0": [0, 0, 0, 25, 25, 38, 41, 55, 55, 109, 109, 127, 127, 127, 133, 133, 139, 141, 167, 167, 176, 176, 180, 196], "ζ = 1/4*": [10, 10, 20, 26, 26, 36, 41, 53, 53, 110, 110, 122, 127, 128, 133, 133, 140, 141, 168, 168, 176, 176, 181, 195], "ζ = 1/2*": [17, 17, 28, 28, 31, 33, 47, 51, 51, 111, 113, 113, 129, 130, 132, 132, 139, 143, 169, 169, 176, 176, 182, 194], "ζ = 3/4*": [20, 20, 30, 30, 30, 30, 49, 49, 64, 97, 115, 115, 131, 131, 131, 134, 137, 142, 171, 171, 176, 176, 185, 191], "ζ = 1": [21, 21, 29, 29, 32, 32, 48, 48, 82, 82, 116, 116, 130, 130, 134, 134, 138, 138, 172, 172, 175, 175, 188, 188]}}, "density_of_states": {"bin_width_cm-1": 10, "percent_of_modes": [0, 1, 12, 10, 4, 6, 1, 1, 2, 3, 5, 4, 8, 13, 4, 0, 0, 16, 8, 0]}, "mean_frequency_cm-1": 106, "mean_frequency_by_element_cm-1": {"Hg": 60, "Zn": 137, "Te": 114}, "debye_temperature_of_the_mean_frequency_K": 203, "widest_gap_cm-1": 22, "branch_groups": [{"branches": 18, "range_cm-1": [0, 145], "kinetic_energy_percent": {"Te": 54, "Hg": 33, "Zn": 13}}, {"branches": 6, "range_cm-1": [167, 196], "kinetic_energy_percent": {"Zn": 62, "Te": 38}}], "zero_point_energy_meV_per_atom": 19.7, "vibrational_free_energy_meV_per_atom": {"50 K": 17, "100 K": 9, "200 K": -23, "298 K": -67, "600 K": -244, "1000 K": -539}, "vibrational_entropy_J_per_K_mol_atoms": {"50 K": 10.8, "100 K": 22.3, "200 K": 37.6, "298 K": 47.2, "600 K": 64.3, "1000 K": 77.0}, "isochoric_heat_capacity_J_per_K_mol_atoms": {"50 K": 12.9, "100 K": 20.0, "200 K": 23.5, "298 K": 24.3, "600 K": 24.8, "1000 K": 24.9}, "isochoric_specific_heat_at_298_K_J_per_g_K": 0.186, "mean_on_site_force_constant_N_per_m": {"Hg": 65, "Zn": 84, "Te": 115}, "rms_displacement_along_one_axis_at_298_K_Å": {"Hg": 0.173, "Zn": 0.137, "Te": 0.124}, "rms_displacement_along_one_axis_at_0_K_Å": {"Hg": 0.046, "Zn": 0.051, "Te": 0.041}, "rms_displacement_by_axis_at_298_K_Å": {"Hg": {"c": 0.178, "perpendicular to c": 0.17}, "Zn": {"c": 0.136, "perpendicular to c": 0.138}, "Te": {"c": 0.125, "perpendicular to c": 0.124}}}, "structure": {"cell": {"a": 6.312, "c": 12.513}, "sites": [["Hg", "4a", 0, 0, 0], ["Zn", "4b", 0, 0, 0.5], ["Te", "8d", 0.2757, 0.25, 0.125]], "relaxed_in": "r²SCAN+rVV10", "starting_structure": "a calculated one from the Open Quantum Materials Database"}, "ground_state": {"method": "r²SCAN+rVV10", "program": "dft", "energy_above_hull_meV_per_atom": 3, "magnetic_order": "none"}, "notes_on_the_results": {"notes": ["The zone's boundary is listed only where a wave doubles the cell. The softest mode there has 75% of its kinetic energy on Hg and 25% on Te, and moves the atoms mostly perpendicular to c. Hg moves furthest."]}, "run_times": {"this_property": ["r²SCAN+rVV10 single point (8 atoms, 256 k-points): 28 s on 4 vCPUs (AMD EPYC).", "r²SCAN+rVV10 single point, 31 runs: from 16 s (8 atoms, 256 k-points) to 60 s (16 atoms, 128 k-points) on 16 vCPUs (AMD EPYC), summing to 17 min.", "r²SCAN DFPT permittivity and Born charges with their ground state (8 atoms, 147 k-points, further k-points of its own for the field's response): 79 s on 16 vCPUs (AMD EPYC).", "phonopy, phonon spectrum and thermal properties from given force constants (8 atoms): 2 s on 4 vCPUs (AMD EPYC).", "phonopy, phonon density of states from given force constants (8 atoms): 2 s on 4 vCPUs (AMD EPYC).", "phonopy, phonon dispersion from given force constants (8 atoms): 2 s on 4 vCPUs (AMD EPYC).", "Together these used 4.9 vCPU-hours."]}}